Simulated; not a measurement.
{"formula": "Ti5B6", "space_group": "Cmmm", "property": "thermal expansion", "method": {"name": "the quasi-harmonic approximation to first order (Grüneisen's relation), by finite displacements in r²SCAN", "program": "The DFT code for the forces and stresses, with our own scripts for the phonons and their sums", "known_error": "In our test of r²SCAN on 24 metals, mostly elements, the mean coefficient near 300 K was typically 10% from the measured one, and nine in ten were within 27%, while along an axis r²SCAN and PBEsol differed by up to 7 × 10⁻⁶/K in seven metals, and by 17 in a layered one."}, "notes": ["The phonons are frozen waves at 4 special wavevectors, in supercells of up to 22 atoms, with the crystal pulled and pushed by up to 0.8%.", "The modes and the stiffness are kept as at 0 K, so above 300 K a real crystal's coefficient usually rises further than these do.", "The full quasi-harmonic approximation, which lets the crystal soften as it swells and here, as a simplification, takes each frequency as a straight line in the strain, is no surer than the first order.", "In our test, a finer set of wavevectors typically moved the Grüneisen parameter of a group of modes by under 0.1, but by up to 0.4, and its mean frequency by up to 6%.", "The listed modes are at the volume of 0 K, and their Grüneisen parameters are for pressure from all sides. A single mode's is less sure than a group's, above all at a low frequency.", "In a metal the axes are much less sure than their mean.", "Left out are defects, melting and other changes of phase, and any anharmonicity beyond the modes' shift with strain.", "A mean coefficient is over the directions, and at one temperature unless a range is named. The bulk moduli are Reuss's bound. Those at 0 and 300 K are the static lattice's at those temperatures' volumes, so they have only the softening that comes from swelling. The modes are grouped by frequency, and their Grüneisen parameters are weighted by heat capacity. Those, the thermal pressures and any compliances are at the volume of 0 K with zero-point motion, and the mean coefficient is the thermal pressure over three times the modulus there.", "Wavevectors q are in the reciprocal axes of the conventional cell. After ≡ comes the shortest equivalent one."], "values": {"mean_linear_expansion_at_300_K_1e-6_per_K": 5.8, "expansion_by_axis_at_300_K_1e-6_per_K": {"a": 4.9, "b": 6.5, "c": 6.0}, "thermal_pressure_by_axis_at_300_K_MPa_per_K": {"a": 3.7, "b": 4.0, "c": 3.7}, "compliances_at_0_K_per_TPa": {"S11": 1.83, "S22": 2.2, "S33": 2.58, "S12": -0.12, "S13": -0.35, "S23": -0.54}, "mean_linear_expansion_by_temperature_1e-6_per_K": {"100 K": 1.4, "200 K": 4.1, "300 K": 5.8, "400 K": 6.8, "500 K": 7.3, "700 K": 7.9, "1000 K": 8.3, "1300 K": 8.5}, "mean_linear_expansion_from_300_to_1000_K_1e-6_per_K": 7.6, "fully_quasi_harmonic_expansion_at_300_K_1e-6_per_K": 5.9, "electrons_part_of_expansion_1e-6_per_K": 0.1, "mean_gruneisen_parameter_at_300_K": 1.34, "mean_frequency_by_half_of_the_modes_cm-1": {"lower": 287, "upper": 619}, "gruneisen_parameter_by_half_of_the_modes": {"lower": 1.4, "upper": 1.2}, "part_of_mean_expansion_by_half_of_the_modes_1e-6_per_K": {"lower": 3.8, "upper": 2.0}, "thermal_pressure_at_300_K_MPa_per_K": 3.8, "zero_point_swelling_percent_of_volume": 0.8, "volume_at_300_K_Å3_per_atom": 10.11, "density_at_300_K_g_per_cm3": 4.54, "static_bulk_modulus_GPa": 224, "bulk_modulus_at_0_K_GPa": 218, "bulk_modulus_at_300_K_GPa": 216, "heat_capacity_at_constant_pressure_at_300_K_J_per_K_mol_atoms": 17.3, "specific_heat_at_300_K_J_per_g_K": 0.627, "electrons_part_of_heat_capacity_J_per_K_mol_atoms": 0.3, "calculated_wavevectors": [{"at": "q = (1, 0, 0) ≡ (0, 1, 0)", "percent_of_zone": 25.0, "modes_as_cm-1_and_gruneisen_parameter": [[96, 1.0], [97, 0.8], [102, 1.1], [104, 0.9], [141, 1.9], [153, 1.5], [243, 0.98], [248, 1.25], [268, 1.16], [275, 1.44], [296, 1.88], [306, 1.53], [312, 1.27], [317, 1.48], [328, 1.66], [468, 1.62], [471, 1.49], [486, 1.39], [493, 1.37], [503, 1.1], [521, 1.62], [522, 1.55], [542, 1.51], [546, 1.36], [554, 1.16], [566, 1.02], [570, 1.28], [644, 1.28], [718, 1.02], [754, 1.21], [788, 1.36], [811, 1.29], [828, 1.3]]}, {"at": "q = (1, 0, 1/2) ≡ (0, 1, 1/2)", "percent_of_zone": 25.0, "modes_as_cm-1_and_gruneisen_parameter": [[251, 1.46], [270, 1.19], [271, 1.57], [275, 1.48], [280, 1.18], [280, 1.69], [281, 1.35], [281, 1.27], [285, 1.22], [287, 1.35], [298, 1.23], [303, 1.11], [311, 1.31], [332, 1.64], [334, 1.7], [432, 1.3], [446, 1.72], [466, 1.29], [469, 1.82], [493, 1.02], [531, 1.45], [543, 1.47], [551, 1.34], [559, 1.38], [605, 0.95], [627, 0.94], [627, 1.03], [631, 1.2], [701, 1.01], [757, 1.22], [790, 1.37], [821, 1.31], [821, 1.28]]}, {"at": "q = (1/2, 1/2, 0)", "percent_of_zone": 25.0, "modes_as_cm-1_and_gruneisen_parameter": [[253, 1.34], [254, 1.32], [265, 1.41], [281, 1.28], [283, 1.46], [287, 1.39], [288, 1.39], [290, 1.27], [293, 1.42], [297, 1.39], [310, 1.46], [310, 1.6], [313, 1.53], [326, 1.48], [338, 1.52], [483, 1.29], [501, 1.44], [502, 1.45], [531, 1.4], [532, 1.24], [537, 1.27], [540, 1.26], [546, 0.84], [548, 1.18], [554, 1.31], [558, 1.21], [682, 1.22], [683, 1.23], [697, 1.04], [718, 1.35], [748, 1.08], [759, 1.27], [808, 1.47]]}, {"at": "q = (1/2, 1/2, 1/2)", "percent_of_zone": 25.0, "modes_as_cm-1_and_gruneisen_parameter": [[237, 1.65], [238, 1.63], [244, 1.25], [246, 1.14], [278, 1.75], [279, 1.74], [281, 1.65], [283, 1.61], [288, 1.76], [300, 1.23], [303, 1.4], [305, 1.36], [306, 1.37], [309, 1.43], [314, 1.3], [480, 1.21], [489, 1.35], [489, 1.36], [519, 1.25], [542, 0.83], [558, 1.21], [563, 1.17], [570, 1.19], [582, 1.14], [583, 1.14], [598, 0.89], [684, 1.27], [684, 1.27], [687, 1.04], [715, 1.39], [740, 1.11], [757, 1.3], [812, 1.48]]}]}, "structure": {"cell": {"a": 3.037, "b": 22.204, "c": 3.265}, "sites": [["Ti", "2a", 0, 0, 0], ["Ti", "4i", 0, 0.3857, 0], ["Ti", "4j", 0, 0.1948, 0.5], ["B", "4i", 0, 0.2722, 0], ["B", "4j", 0, 0.0816, 0.5], ["B", "4j", 0, 0.4603, 0.5]], "relaxed_in": "r²SCAN", "starting_structure": "a calculated one, made by putting other elements into a structure from the Materials Project or the Crystallography Open Database and relaxing it with the learned potential PET-OMat"}, "ground_state": {"method": "r²SCAN", "program": "dft", "energy_above_hull_meV_per_atom": 3, "magnetic_order": "none"}, "notes_on_the_results": {"notes": ["The wavevectors were chosen by the learned potentials PET-OMAD and PET-MAD, which give 6.8 and 7.0 × 10⁻⁶/K for the mean coefficient at 300 K, on structures that the potentials relaxed and DFT didn't. To judge by them, this set may miss the mean coefficient by 0.2 × 10⁻⁶/K, and an axis by 0.8.", "No mode at these wavevectors has a negative Grüneisen parameter.", "In DFT the crystal has no imaginary mode at the wavevectors that were calculated for these numbers, near the volume that zero-point motion gives it. The electrons are smeared by 0.25 eV, which can hide an instability that comes from states near the Fermi level. The crystal is stable throughout the zone in the learned potentials PET-OMAD, PET-MAD and PET-OMat, on structures that the potentials relaxed and DFT didn't.", "A separate calculation of its harmonic spectrum, by frozen waves, found no imaginary mode at its own wavevectors."]}, "run_times": {"this_property": ["The learned potential PET-OMAD, relaxation, and quasi-harmonic phonons in supercells (11-atom unit cell): 5.2 min on 4 vCPUs (AMD EPYC).", "The learned potential PET-MAD, relaxation, and quasi-harmonic phonons in supercells (11-atom unit cell): 6.0 min on 4 vCPUs (AMD EPYC).", "The learned potential PET-OMat, relaxation, and quasi-harmonic phonons in supercells (11-atom unit cell): 4.0 min on 4 vCPUs (AMD EPYC).", "r²SCAN single point, 16 runs (11 atoms, 630 k-points): 11 to 43 s each on 4 vCPUs, summing to 5.3 min.", "r²SCAN single point, 2 runs (11 atoms, 630 k-points): 12 to 14 s each on 16 vCPUs.", "r²SCAN single point, 8 runs (11 atoms, 630 k-points): 40 to 49 s each on 4 vCPUs (Intel Xeon), summing to 6.1 min.", "r²SCAN single point, 198 runs (22 atoms): from 12 s to 60 s (both of those: 140 k-points) on 16 vCPUs, summing to 88 min.", "Together these used 25 vCPU-hours."]}}